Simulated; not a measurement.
{"formula": "K3CeU2Te6", "space_group": "C2/m", "property": "Bader charges", "method": {"name": "r²SCAN+rVV10, with Bader's analysis of the density", "program": "our DFT code", "known_error": "In our tests on over 100 crystals, our DFT code's and VASP's mean charges of an element differed by 0.01 e in the median, and by about 0.3 e at most, in perchlorates, where our DFT code's match a calculation with all the electrons."}, "notes": ["A Bader charge is not an oxidation state: in a salt it's usually smaller, and in an alloy it also counts how the atoms share the space.", "Our own script averages the atoms' charges, and gives any maximum of the density on a bond between two like atoms of a non-metal or metalloid to those atoms.", "The values leave out spin–orbit coupling.", "The remaining notes are on the crystal's structure and ground state.", "r²SCAN leaves the 4f electron of trivalent Ce at the Fermi level, which can make an insulator a metal. A partly filled 4f shell has several states in r²SCAN, and a calculation can end in one that is up to 0.1 eV per atom above the lowest.", "A partly filled 5f shell has several states in r²SCAN, and a calculation can end in one that is up to 0.1 eV per atom above the lowest, with another gap and another ranking of the magnetic orders.", "The ground state's moments on uranium are the spins alone, without the orbital moments that spin–orbit coupling brings. The real moments on uranium, and their order, may be quite different, or they may vanish.", "Beside the open 4f shell of trivalent Ce, Eu or Yb, the gap in r²SCAN+rVV10 usually opens at the 4f levels, and was 4 to 8 times too narrow in our tests on five oxides.", "With spin–orbit coupling a gap in r²SCAN+rVV10 is usually too narrow, so it needn't be nearer the real one than the gap without.", "r²SCAN+rVV10 can choose the wrong magnetic order, or give one to a crystal that really has none."], "caution": "The crystal's structure or ground state is in some doubt; see the notes after the results.", "values": {"mean_charges_e": {"K": 0.79, "Ce": 1.7, "U": 1.73, "Te": -1.26}, "mean_basin_volumes_Å3": {"K": 22.4, "Ce": 23.1, "U": 24.7, "Te": 51.2}}, "structure": {"cell": {"a": 7.985, "b": 13.831, "c": 8.519, "beta": 108.21}, "sites": [["K", "2a", 0, 0, 0], ["K", "4g", 0, 0.3343, 0], ["Ce", "2d", 0, 0.5, 0.5], ["U", "4h", 0, 0.167, 0.5], ["Te", "4i", 0.2369, 0, 0.7177], ["Te", "8j", 0.2406, 0.3323, 0.7183]], "relaxed_in": "r²SCAN+rVV10", "starting_structure": "a calculated one from the Alexandria database"}, "ground_state": {"method": "r²SCAN+rVV10", "program": "our DFT code", "energy_above_hull_meV_per_atom": 0, "magnetic_order": "antiferromagnetic"}, "notes_on_the_results": {"notes": ["The remaining notes are on the crystal's structure and ground state.", "The ground state's band edges weren't searched for again with spin–orbit coupling, so its gap with that may be too wide."]}, "run_times": {"this_property": ["Our DFT code, r²SCAN+rVV10 single point with Bader charges, stopped by an error (24 atoms, 64 k-points, spin-polarised): 6.8 min on 16 vCPUs (AMD EPYC).", "Our DFT code, r²SCAN+rVV10 single point with Bader charges (24 atoms, 64 k-points, spin-polarised): 51 min on 32 vCPUs (Intel Xeon).", "Together these used 29 vCPU-hours."]}}